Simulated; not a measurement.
{"formula": "ZnGeAs2", "space_group": "I-42d", "property": "self-trapping of a carrier as a small polaron", "of": {"carrier": "hole"}, "method": {"name": "r²SCAN supercell at one k-point, searched from several distortions in PBEsol, with the carrier's self-interaction avoided by taking its energy from an orbital of the distorted, neutral cell and its forces from a run with a twentieth of it", "program": "VASP 6.6.1, with our DFT code for the permittivities", "known_error": "In 34 cases in oxides and halides, of which only three were free holes, it agreed with measurement on whether a carrier traps itself."}, "caution": "Some of these results are doubtful; see the notes after them.", "structure": {"cell": {"a": 5.672, "c": 11.203}, "sites": [["Zn", "4a", 0, 0, 0], ["Ge", "4b", 0, 0, 0.5], ["As", "8d", 0.2509, 0.25, 0.125]], "relaxed_in": "r²SCAN", "starting_structure": "a measured one from the Crystallography Open Database"}, "values": {"trapping_energy_eV": 0.0}, "ground_state": {"method": "r²SCAN", "program": "our DFT code", "energy_above_hull_meV_per_atom": 0, "magnetic_order": "none"}, "notes_on_the_results": {"notes": ["The supercell has 48 atoms, and its images lie 10.6 Å apart. In that cell, at one k-point, VASP relaxed one starting distortion with PBEsol, in which it never bound the hole, and then that one with r²SCAN. In r²SCAN, at that k-point, the undistorted cell's highest filled orbital is 69% on As, 18% on Zn and 13% on Ge, counting only what lies within spheres about the atoms.", "No self-trapped hole was found. From the likeliest starting structure it spread through the cell in both functionals, even when the forces that it exerts on the atoms were artificially increased. So the trapping energy is given as 0. A large polaron, wider than the cell, isn't ruled out.", "A starting distortion around a single atom was calculated for As, and for no other element. The valence-band top is mixed with Zn's 3d levels, which r²SCAN puts too high. That favours a free hole, so a hole that would trap itself may have been missed.", "The remaining notes are on the crystal's structure and ground state.", "Only estimates put some other structures of this formula higher, so one may still be lower. They rest partly on a stored DFT result in our DFT code's r²SCAN+rVV10, shifted by a fit to the scale of our DFT code's r²SCAN, and partly on a structure that a learned potential relaxed, and DFT didn't.", "At its size, the gap in r²SCAN is typically 20 to 40% too narrow, by our tests, and can be under half the real one."]}, "run_times": {"this_property": ["Our DFT code, r²SCAN single point (8 atoms, 75 k-points): 9 s on 4 vCPUs (AMD EPYC).", "Our DFT code, r²SCAN DFPT Γ-point phonons, permittivity and Born charges with their ground state (8 atoms, 200 k-points, 4,320-point k-mesh for the field's response in a reduced basis): 29 min on 32 vCPUs (Intel Xeon)."]}}